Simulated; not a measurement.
{"formula": "Sc8C3As2", "space_group": "C2/m", "property": "plasma frequency and Fermi velocity", "method": {"name": "r²SCAN", "program": "The DFT code and BoltzTraP2 26.3.1", "known_error": "In our tests on 28 metals, its plasma frequencies missed the measured ones by 13% in the median and were mostly too high, most of all in the magnets Fe and FeSn, at 1.7 and 2.6 times the measured."}, "notes": ["BoltzTraP2 interpolated the bands from 1785 irreducible k-points. The sums over the Fermi surface are at 300 K, without spin–orbit coupling. The plasma frequency is Drude's, unscreened. All electrons are taken to have one mean free path λ, which isn't calculated. Correlations that make electrons heavier are left out.", "These are the figures of the magnetic order that is given, and can change much with that order."], "caution": "The crystal's structure or ground state is in some doubt; see the notes after the results.", "structure": {"cell": {"a": 13.152, "b": 6.803, "c": 5.887, "beta": 107.75}, "sites": [["Sc", "4i", 0.0931, 0, 0.3998], ["Sc", "4i", 0.4073, 0, 0.5998], ["Sc", "8j", 0.1004, 0.2367, 0.8937], ["C", "2a", 0, 0, 0], ["C", "4h", 0, 0.2547, 0.5], ["As", "4i", 0.2562, 0, 0.82]], "relaxed_in": "r²SCAN", "starting_structure": "a calculated one from the Alexandria database"}, "values": {"plasma_frequency_eV": 1.67, "rms_fermi_velocity_1e5_m_per_s": 1.88, "resistivity_times_mean_free_path_1e-16_ohm_m2": 36.0, "lowest_plasma_frequency_eV": 1.24, "highest_plasma_frequency_eV": 1.89, "resistivity_times_mean_free_path_along_best_axis_1e-16_ohm_m2": 28.2, "resistivity_times_mean_free_path_along_worst_axis_1e-16_ohm_m2": 58.9, "spin_polarisation_of_current_percent": 0}, "ground_state": {"method": "r²SCAN", "program": "dft", "energy_above_hull_meV_per_atom": 109, "magnetic_order": "ferromagnetic", "kind_of_order_is_decided_in_this_method": false}, "notes_on_the_results": {"notes": ["The plasma frequency is 1.89 eV along b, 1.81 at 7° from c and 1.24 at 7° from the normal to the bc plane, with a root mean square of 1.67.", "The resistivity times λ is 28.2 × 10⁻¹⁶ Ω m² along b, 32.5 at 8° from c and 58.9 at 8° from the normal to the bc plane, with a harmonic mean of 36.0.", "The mean plasma frequency is 1.19 eV for the majority spin and 1.18 eV for the minority spin, which add in squares. In these sums the two spins have 0.30 and 0.29 states per eV and atom, with root-mean-square velocities of 1.87 and 1.88 × 10⁵ m/s. With one relaxation time, the current's spin polarisation is 0%.", "The remaining notes are on the crystal's structure and ground state.", "The magnetic order is undecided, since a rougher run with opposed spins, which are slight within the atomic spheres, ended near or below parallel spins and wasn't followed up. DFT often gives a metal weak moments that the real one lacks, so this one's may not be real."]}, "run_times": {"this_property": ["r²SCAN single point with band energies, 9 runs (13 atoms, 384 k-points, spin-polarised): from 41 s (bands at 320 k-points) to 2.5 min (bands at 595 k-points) on 16 vCPUs, summing to 15 min.", "BoltzTraP2, band interpolation and Boltzmann transport, 4 runs (13 atoms): from 6 s (11 bands, 94 irreducible k-points) to 21 s (12 bands, 1,785 irreducible k-points) on 4 vCPUs (AMD EPYC), summing to 39 s.", "Together these used 3.9 vCPU-hours."]}}